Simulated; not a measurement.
{"formula": "CuPtPSe2", "space_group": "Cmc2_1", "property": "electric field gradients and quadrupole couplings", "method": {"name": "r²SCAN", "program": "dft", "known_error": "In our tests on 74 crystals, 83 quadrupole couplings of various elements lay typically 10% from the measured ones, and within 25% four times in five, though small ones can be far off."}, "notes": ["The gradients are for atoms at rest. Vzz is the tensor's principal value of largest size. A coupling is the size of eQVzz/h, for the isotope's tabulated quadrupole moment Q (Stone, IAEA, INDC(NDS)-0833, 2021). A site's number counts its element's sites in the structure's order.", "Spin–orbit coupling is left out, which can move the gradients at and beside Pt. In our tests it moved some heavy elements' by next to nothing, and Bi's in Bi₂Se₃ by over half.", "The remaining notes are on the crystal's structure and ground state.", "r²SCAN puts Cu's and Ag's filled d levels too high, so such a compound's gap is typically 0.6 to 1.1 eV too narrow, and can close."], "caution": "Some of these results are doubtful; see the notes after them.", "values": {"sites": {"Cu": {"Vzz_1e21_V_per_m2": 2.09, "asymmetry": 0.87, "Vzz_axis": "along a", "isotope": "63Cu", "quadrupole_coupling_size_MHz": 11.1, "highest_NQR_line_MHz": 6.21}, "Pt": {"Vzz_1e21_V_per_m2": null}, "P": {"Vzz_1e21_V_per_m2": 6.0, "asymmetry": 0.06}, "Se1": {"Vzz_1e21_V_per_m2": -25.7, "asymmetry": 0.05}, "Se2": {"Vzz_1e21_V_per_m2": -32.1, "asymmetry": 0.73}}}, "structure": {"cell": {"a": 3.806, "b": 16.399, "c": 5.934}, "sites": [["Cu", "4a", 0, 0.0491, 0], ["Pt", "4a", 0, 0.3136, 0.0148], ["P", "4a", 0, 0.2656, 0.3984], ["Se", "4a", 0, 0.0872, 0.6196], ["Se", "4a", 0, 0.3789, 0.629]], "relaxed_in": "r²SCAN", "starting_structure": "a calculated one, made by putting other elements into a structure from the Materials Project or the Crystallography Open Database and relaxing it with the learned potential PET-OMat"}, "ground_state": {"method": "r²SCAN", "program": "dft", "energy_above_hull_meV_per_atom": 20, "magnetic_order": "none"}, "notes_on_the_results": {"notes": ["In 10²¹ V/m², Vzz comes out as −5.13 (asymmetry 0.47) at Pt. That isn't given as a value, since it's what is left of large parts that cancel, on which our codes have disagreed.", "By Löwdin's projections, Cu's d orbitals hold 9.75 electrons, and dxy + dx²−y² − (dxz + dyz)/2 − dz² is 0.00, with z along the axis of Vzz. These counts move charge from anions to cations, so they compare only between sites with like neighbours, and to about 0.03 electron. A positive imbalance makes Vzz more positive, but uneven p orbitals, which aren't counted, often outweigh it.", "At P, Se1 and Se2, a coarser mesh of k-points may change the gradient by up to a quarter, or by 0.04 × 10²¹ V/m² where it is small.", "Where the asymmetry is near 1, Vzz's sign and axis say little."]}, "run_times": {"this_property": ["r²SCAN single point with electric field gradients, 2 runs (10 atoms): 28 s (1,120 k-points) and 54 s (2,250 k-points) on 16 vCPUs (AMD EPYC).", "r²SCAN single point (10 atoms, 480 k-points): 1.9 min on 4 vCPUs (AMD EPYC).", "Together these used 30 vCPU-minutes."]}}